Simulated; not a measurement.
{"formula": "Ta2CuZn", "space_group": "P4mm", "property": "electric field gradients and quadrupole couplings", "method": {"name": "r²SCAN", "program": "dft", "known_error": "In our tests on 74 crystals, 83 quadrupole couplings of various elements lay typically 10% from the measured ones, and within 25% four times in five, though small ones can be far off."}, "notes": ["The gradients are for atoms at rest. Vzz is the tensor's principal value of largest size. A coupling is the size of eQVzz/h, for the isotope's tabulated quadrupole moment Q (Stone, IAEA, INDC(NDS)-0833, 2021). A site's number counts its element's sites in the structure's order.", "Spin–orbit coupling is left out, which can move the gradients at and beside Ta. In our tests it moved some heavy elements' by next to nothing, and Bi's in Bi₂Se₃ by over half."], "caution": "Some of these results are doubtful; see the notes after them.", "values": {"sites": {"Ta1": {"Vzz_1e21_V_per_m2": 4.33, "asymmetry": 0.0, "isotope": "181Ta", "quadrupole_coupling_size_MHz": 332, "highest_NQR_line_MHz": 71.1}, "Ta2": {"Vzz_1e21_V_per_m2": -0.48, "asymmetry": 0.0, "isotope": "181Ta", "quadrupole_coupling_size_MHz": 36.9, "highest_NQR_line_MHz": 7.9}, "Cu": {"Vzz_1e21_V_per_m2": -1.07, "asymmetry": 0.0, "Vzz_axis": "along c", "isotope": "63Cu", "quadrupole_coupling_size_MHz": 5.68, "highest_NQR_line_MHz": 2.84}, "Zn": {"Vzz_1e21_V_per_m2": -2.01, "asymmetry": 0.0, "isotope": "67Zn", "quadrupole_coupling_size_MHz": 5.92, "highest_NQR_line_MHz": 1.78}}}, "structure": {"cell": {"a": 2.798, "c": 7.824}, "sites": [["Ta", "1a", 0, 0, 0], ["Ta", "1b", 0.5, 0.5, 0.2962], ["Cu", "1a", 0, 0, 0.5399], ["Zn", "1b", 0.5, 0.5, 0.7407]], "relaxed_in": "r²SCAN", "starting_structure": "a calculated one from the Alexandria database"}, "ground_state": {"method": "r²SCAN", "program": "dft", "energy_above_hull_meV_per_atom": 65, "magnetic_order": "none"}, "notes_on_the_results": {"notes": ["By Löwdin's projections, Cu's d orbitals hold 9.71 electrons, and dxy + dx²−y² − (dxz + dyz)/2 − dz² is +0.02, with z along the axis of Vzz. These counts move charge from anions to cations, so they compare only between sites with like neighbours, and to about 0.03 electron. A positive imbalance makes Vzz more positive, but uneven p orbitals, which aren't counted, often outweigh it.", "At Ta1, Ta2 and Zn, a coarser mesh of k-points may change the gradient by up to a quarter, or by 0.04 × 10²¹ V/m² where it is small."]}, "run_times": {"this_property": ["r²SCAN single point with electric field gradients (4 atoms, 15,680 k-points): 29 s on 16 vCPUs (AMD EPYC).", "r²SCAN single point with electric field gradients (4 atoms, 6,174 k-points): 40 s on 4 vCPUs (AMD EPYC).", "r²SCAN single point (4 atoms, 3,468 k-points): 34 s on 4 vCPUs (AMD EPYC).", "Together these used 13 vCPU-minutes."]}}